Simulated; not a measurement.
{"series": "Core levels after a step on α-cristobalite SiO₂(101) with 4.9 single silanols per nm²: first HfL₄ binds at O–H and loses L as HL; and in this step MeOH replaces the grafted group's L with OMe, releasing HL", "what_changes": "the ligand L", "about": "These values are gathered from the members' own records, and the series may have further members that aren't given here. A pair of members is compared in the methods that have both. The methods disagree on it if two put it in opposite orders, each by more than any stated margin, and it's otherwise too close to tell if one is within that margin. Signs are counted likewise. A percentage is null where the mean size is within the margin. Agreement between methods doesn't show that they're right.", "quantities": [{"quantity": "Hf 4f7/2 binding energy from the clean face's vacuum level, in eV", "methods_and_checks": ["Plane-wave PAW DFT in VASP 6.6.1, as the difference of total energies with and without a core hole, corrected on a surface for the hole's periodic images. Each functional takes the same structure, which r²SCAN+rVV10 in our DFT code relaxed, mostly from a learned potential's proposal. Each element's binding energies are tied to one measured line, so the functionals' agreement on their size shows little, and it's their changes between members that test them. The runs have a frozen core, and on our test molecules r²SCAN's 2p shifts of Al, Si, P and S were on average 6 to 7% larger than all-electron PySCF's, by up to 0.6 eV, and some metals' were off by as large a share or more. A small shift whose initial- and final-state parts nearly cancel can be off by a larger one. A member with unlike atoms of an element gives the sort that its note names. Unless the quantity names an element, that atom can be of another element from one member to the next, as the one that binds comes first. Outside metals each face has its own zero, its vacuum level, so a change of binding energy between faces includes that of their potentials, and spectra wouldn't show it as it stands. Members can differ in their site and coverage, and their own records have the known errors."], "members": [{"member": "Cl", "note": "4f7/2 of Hf in CH3Cl2HfO, bonded to O and 2 Cl, and to 2 O of the surface; its sort is unchecked against measurements", "r²SCAN": 22.81, "HSE06": 22.84, "PBEsol": 22.42}, {"member": "NEtMe", "note": "4f7/2 of Hf in C7H19HfN2O, bonded to O and 2 N, and to 2 O of the surface; its sort is unchecked against measurements", "r²SCAN": 21.06, "HSE06": 21.08, "PBEsol": 20.75}], "agreement": {"margin": 0.1, "all methods": {"on_each_member's_sign": {"agree": 2, "disagree": 0}, "on_each_pair's_order": {"agree": 1, "disagree": 0}}, "HSE06 against r²SCAN": {"on_each_member's_sign": {"agree": 2, "disagree": 0}, "on_each_pair's_order": {"agree": 1, "disagree": 0}, "mean_difference": 0.025, "mean_absolute_difference_as_percent_of_the_mean_size": 0.1, "mean_absolute_difference_in_changes_between_members_as_percent_of_their_mean_size": 0.6}, "PBEsol against r²SCAN": {"on_each_member's_sign": {"agree": 2, "disagree": 0}, "on_each_pair's_order": {"agree": 1, "disagree": 0}, "mean_difference": -0.35, "mean_absolute_difference_as_percent_of_the_mean_size": 1.6, "mean_absolute_difference_in_changes_between_members_as_percent_of_their_mean_size": 4.6}}}, {"quantity": "O 1s binding energy from the clean face's vacuum level, in eV", "methods_and_checks": ["Plane-wave PAW DFT in VASP 6.6.1, as the difference of total energies with and without a core hole, corrected on a surface for the hole's periodic images. Each functional takes the same structure, which r²SCAN+rVV10 in our DFT code relaxed, mostly from a learned potential's proposal. Each element's binding energies are tied to one measured line, so the functionals' agreement on their size shows little, and it's their changes between members that test them. The runs have a frozen core, and on our test molecules r²SCAN's 2p shifts of Al, Si, P and S were on average 6 to 7% larger than all-electron PySCF's, by up to 0.6 eV, and some metals' were off by as large a share or more. A small shift whose initial- and final-state parts nearly cancel can be off by a larger one. A member with unlike atoms of an element gives the sort that its note names. Unless the quantity names an element, that atom can be of another element from one member to the next, as the one that binds comes first. Outside metals each face has its own zero, its vacuum level, so a change of binding energy between faces includes that of their potentials, and spectra wouldn't show it as it stands. Members can differ in their site and coverage, and their own records have the known errors."], "members": [{"member": "Cl", "note": "1s of O in CH3Cl2HfO, bonded to C and Hf; its sort is unchecked against measurements", "r²SCAN": 537.43, "HSE06": 537.41, "PBEsol": 537.54}, {"member": "NEtMe", "note": "1s of O in C7H19HfN2O, bonded to C and Hf; its sort is unchecked against measurements", "r²SCAN": 536.79, "HSE06": 536.78, "PBEsol": 536.89}], "agreement": {"margin": 0.1, "all methods": {"on_each_member's_sign": {"agree": 2, "disagree": 0}, "on_each_pair's_order": {"agree": 1, "disagree": 0}}, "HSE06 against r²SCAN": {"on_each_member's_sign": {"agree": 2, "disagree": 0}, "on_each_pair's_order": {"agree": 1, "disagree": 0}, "mean_difference": -0.015, "mean_absolute_difference_as_percent_of_the_mean_size": 0.0, "mean_absolute_difference_in_changes_between_members_as_percent_of_their_mean_size": 1.6}, "PBEsol against r²SCAN": {"on_each_member's_sign": {"agree": 2, "disagree": 0}, "on_each_pair's_order": {"agree": 1, "disagree": 0}, "mean_difference": 0.105, "mean_absolute_difference_as_percent_of_the_mean_size": 0.0, "mean_absolute_difference_in_changes_between_members_as_percent_of_their_mean_size": 1.6}}}, {"quantity": "C 1s binding energy from the clean face's vacuum level, in eV", "methods_and_checks": ["Plane-wave PAW DFT in VASP 6.6.1, as the difference of total energies with and without a core hole, corrected on a surface for the hole's periodic images. Each functional takes the same structure, which r²SCAN+rVV10 in our DFT code relaxed, mostly from a learned potential's proposal. Each element's binding energies are tied to one measured line, so the functionals' agreement on their size shows little, and it's their changes between members that test them. The runs have a frozen core, and on our test molecules r²SCAN's 2p shifts of Al, Si, P and S were on average 6 to 7% larger than all-electron PySCF's, by up to 0.6 eV, and some metals' were off by as large a share or more. A small shift whose initial- and final-state parts nearly cancel can be off by a larger one. A member with unlike atoms of an element gives the sort that its note names. Unless the quantity names an element, that atom can be of another element from one member to the next, as the one that binds comes first. Outside metals each face has its own zero, its vacuum level, so a change of binding energy between faces includes that of their potentials, and spectra wouldn't show it as it stands. Members can differ in their site and coverage, and their own records have the known errors."], "members": [{"member": "Cl", "note": "1s of C in CH3Cl2HfO, bonded to 3 H and O; its sort is unchecked against measurements", "r²SCAN": 291.99, "HSE06": 292.02, "PBEsol": 291.91}, {"member": "NEtMe", "note": "1s of C in C7H19HfN2O, bonded to 3 H and O; its sort is unchecked against measurements", "r²SCAN": 291.63, "HSE06": 291.66, "PBEsol": 291.54}], "agreement": {"margin": 0.1, "all methods": {"on_each_member's_sign": {"agree": 2, "disagree": 0}, "on_each_pair's_order": {"agree": 1, "disagree": 0}}, "HSE06 against r²SCAN": {"on_each_member's_sign": {"agree": 2, "disagree": 0}, "on_each_pair's_order": {"agree": 1, "disagree": 0}, "mean_difference": 0.03, "mean_absolute_difference_as_percent_of_the_mean_size": 0.0, "mean_absolute_difference_in_changes_between_members_as_percent_of_their_mean_size": 0.0}, "PBEsol against r²SCAN": {"on_each_member's_sign": {"agree": 2, "disagree": 0}, "on_each_pair's_order": {"agree": 1, "disagree": 0}, "mean_difference": -0.085, "mean_absolute_difference_as_percent_of_the_mean_size": 0.0, "mean_absolute_difference_in_changes_between_members_as_percent_of_their_mean_size": 2.8}}}, {"quantity": "shift from the substrate's own line, of a surface atom that the species has changed, in eV", "methods_and_checks": ["Plane-wave PAW DFT in VASP 6.6.1, as the difference of total energies with and without a core hole, corrected on a surface for the hole's periodic images. Each functional takes the same structure, which r²SCAN+rVV10 in our DFT code relaxed, mostly from a learned potential's proposal. Each element's binding energies are tied to one measured line, so the functionals' agreement on their size shows little, and it's their changes between members that test them. The runs have a frozen core, and on our test molecules r²SCAN's 2p shifts of Al, Si, P and S were on average 6 to 7% larger than all-electron PySCF's, by up to 0.6 eV, and some metals' were off by as large a share or more. A small shift whose initial- and final-state parts nearly cancel can be off by a larger one. A member with unlike atoms of an element gives the sort that its note names. Unless the quantity names an element, that atom can be of another element from one member to the next, as the one that binds comes first. Outside metals each face has its own zero, its vacuum level, so a change of binding energy between faces includes that of their potentials, and spectra wouldn't show it as it stands. Members can differ in their site and coverage, and their own records have the known errors."], "members": [{"member": "Cl", "note": "1s of surface O bonded to Si, and to Hf of the species; its sort is unchecked against measurements", "r²SCAN": -0.87, "HSE06": -0.86, "PBEsol": -0.82}, {"member": "NEtMe", "note": "1s of surface O bonded to Si, and to Hf of the species; its sort is unchecked against measurements", "r²SCAN": -1.62, "HSE06": -1.62, "PBEsol": -1.56}], "agreement": {"margin": 0.1, "all methods": {"on_each_member's_sign": {"agree": 2, "disagree": 0}, "on_each_pair's_order": {"agree": 1, "disagree": 0}}, "HSE06 against r²SCAN": {"on_each_member's_sign": {"agree": 2, "disagree": 0}, "on_each_pair's_order": {"agree": 1, "disagree": 0}, "mean_difference": 0.005, "mean_absolute_difference_as_percent_of_the_mean_size": 0.4, "mean_absolute_difference_in_changes_between_members_as_percent_of_their_mean_size": 1.3}, "PBEsol against r²SCAN": {"on_each_member's_sign": {"agree": 2, "disagree": 0}, "on_each_pair's_order": {"agree": 1, "disagree": 0}, "mean_difference": 0.055, "mean_absolute_difference_as_percent_of_the_mean_size": 4.4, "mean_absolute_difference_in_changes_between_members_as_percent_of_their_mean_size": 1.3}}}]}